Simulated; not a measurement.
{"formula": "Ba2NH", "space_group": "R-3m", "property": "point defect", "of": {"defect": "N vacancy"}, "method": {"name": "DD-RSH-CAM supercell at one k-point, with the atoms held where r²SCAN left them after a search in PBEsol, and corrected for its size", "program": "VASP 6.6.1, with our DFT code for the band gap and the permittivities, and pydefect 0.10.1 for the correction", "known_error": "Seven anion vacancies' levels were 0.2 eV from measured ones on average."}, "notes": ["Charges from +3 to +1 were calculated, in a supercell of 48 atoms whose images lie 10.8 Å apart. There, at one mean-value k-point, away from Γ, VASP relaxed five defect structures with PBEsol, and then, with r²SCAN, the best at each charge that the defect held. A relaxation stops, often at its first step in the second functional, once it is predicted to gain under 4 meV more in the first or 8 meV in the second, and that gain is counted. One that runs out of steps may have up to 50 meV left. The size correction (after Kumagai and Oba) uses a static permittivity of 15 to 105 by axis.", "The remaining notes are on the crystal's structure and ground state.", "A real form can lie above another if it is made at high pressure or temperature. DFT can also misrank two forms, as r²SCAN puts rutile above anatase, and hcp Co above bcc.", "The gap in r²SCAN is typically 20 to 30% too narrow, by our tests."], "caution": "Some of these results are doubtful; see the notes after them.", "structure": {"cell": {"a": 4.008, "c": 20.714}, "sites": [["Ba", "6c", 0, 0, 0.2609], ["N", "3a", 0, 0, 0], ["H", "3b", 0, 0, 0.5]], "relaxed_in": "r²SCAN", "starting_structure": "a measured one from the Crystallography Open Database"}, "values": {"host_band_gap_eV": 2.41, "stable_charges": [3, 2, 1, 0], "further_charges_may_be_stable": true, "transition_levels": [{"charges": "+3/+2", "above_valence_band_eV": 0.62, "below_conduction_band_eV": 1.79}, {"charges": "+2/+1", "above_valence_band_eV": 1.61, "below_conduction_band_eV": 0.8}, {"charges": "+1/0", "above_valence_band_eV": null, "below_conduction_band_eV": null}]}, "ground_state": {"method": "r²SCAN", "program": "our DFT code", "energy_above_hull_meV_per_atom": 13, "magnetic_order": "none"}, "notes_on_the_results": {"notes": ["VASP then ran DD-RSH-CAM on three of the defect's structures and on the perfect cell, with the atoms held. Those are the states that were stable in r²SCAN or might become so, and the hybrid hasn't tested any other charge. The valence-band top is the perfect cell's highest level, moved by r²SCAN's step from its k-point to the true top, and the gap of 2.4 eV is DD-RSH-CAM's by our DFT code. DD-RSH-CAM's share of exact exchange falls from 100% at short range to 17% at long range, which is the inverse of the crystal's electronic permittivity, and is half way between at 0.4 Å.", "As the Fermi level rises through the gap, the defect's charge goes from +3 to +2, then +1, then 0. (+3/+2) lies 0.62 eV above the valence-band top and 1.79 eV below the conduction-band bottom. (+2/+1) lies 1.61 eV above the valence-band top and 0.80 eV below the conduction-band bottom. (+1/0) isn't settled: at a charge of 0, its electron might trap itself in so polar a crystal, and no distortion that would trap it was calculated. It isn't known whether the defect can turn negative.", "Counting from the valence-band top, the study from r²SCAN's energies, in HSE06's gap of 2.0 eV, has (+3/+2) at 0.43 eV; (+2/+1) at 1.45 eV; (+1/0) not settled. That puts (+3/+2) 1.56 eV and (+2/+1) 0.53 eV below HSE06's conduction-band bottom.", "At a charge of +3, its 6 nearest Ba (at first 2.76 Å away) move about 0.3 Å outwards. At a charge of +2, with one unpaired electron and 83% of the atoms' spin on six Ba, its 6 nearest Ba (at first 2.76 Å away) move about 0.2 Å outwards. At a charge of +1, its 6 nearest Ba (at first 2.76 Å away) move about 0.15 Å outwards.", "The remaining notes are on the crystal's structure and ground state.", "The crystal lies 13 meV per atom above another structure of this formula, one from OQMD in space group P-3m1."]}, "run_times": {"this_property": ["Our DFT code, r²SCAN DFPT permittivity and Born charges with their ground state (4 atoms, 196 k-points, further k-points of its own for the field's response): 17 s on 4 vCPUs (AMD EPYC).", "Our DFT code, RPA@r²SCAN dielectric matrix at one q-point with its ground state (4 atoms, 4 k-points, 862 empty bands, 150 eV screening cutoff): 9 s on 4 vCPUs (Intel Xeon).", "Our DFT code, DD-RSH-CAM single point (4 atoms, 196 k-points): 27 s on 16 vCPUs (Intel Xeon).", "Our DFT code, DD-RSH-CAM's screened stand-in single point with band energies (4 atoms, 196 k-points, bands at 5 k-points): 40 s on 16 vCPUs (Intel Xeon).", "Our DFT code, r²SCAN single point, 2 runs (4 atoms): 6 s (108 k-points) and 7 s (400 k-points) on 4 vCPUs (AMD EPYC).", "Our DFT code, HSE06 single point with band energies (4 atoms, 196 k-points, bands at 5 k-points): 43 s on 16 vCPUs (AMD EPYC).", "Our DFT code, r²SCAN single point with band energies (4 atoms, 196 k-points, bands at 4 k-points): 6 s on 4 vCPUs (AMD EPYC).", "Our DFT code, r²SCAN DFPT Γ-point phonons, permittivity and Born charges with their ground state (4 atoms, 196 k-points, further k-points of its own for the field's response): 27 s on 4 vCPUs (AMD EPYC).", "Our DFT code, r²SCAN DFPT Γ-point phonons with their ground state (4 atoms, 784 k-points): 12 s on 16 vCPUs (AMD EPYC).", "pydefect, finite-size charge corrections, 11 runs: 2 to 4 s each on 4 vCPUs, summing to 28 s.", "Its runs, timed or not, include those on the perfect crystal, and the semilocal search for the defect's structures."]}}